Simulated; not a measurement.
{"formula": "SrGa2Br8", "space_group": "C2/m", "property": "phonon spectrum", "method": {"name": "harmonic phonons by finite displacements in r²SCAN+rVV10", "program": "Our DFT code for the forces and phonopy 4.13 for the interpolation, with our own scripts for the force constants and sums", "known_error": "In our tests of r²SCAN, 11 of 136 crystals with a measured structure had an imaginary mode, and in 7 crystals whose lowest mode was at 20i to 73i cm⁻¹, VASP's lay within 9 cm⁻¹ of it."}, "notes": ["The force constants are from frozen waves at 6 distinct wavevectors, on a superlattice that is at least 14 Å across.", "The LO–TO splitting is from Born charges and ε∞ found by perturbation theory in our DFT code with r²SCAN.", "The optical frequencies at Γ are without the shift of the longitudinal modes.", "The zone's boundary is listed only where a wave doubles the cell.", "The dispersion's lines are in the reciprocal axes of the conventional cell, and run from Γ up to the wave that doubles the primitive cell. A point with * is interpolated, which is least sure for the lowest branches, and can make a real mode imaginary. At ζ = 0 the longitudinal modes have their shift for that direction.", "A negative frequency is an imaginary one.", "Wavevectors q are in the reciprocal axes of the conventional cell.", "The remaining notes are on the crystal's structure and ground state.", "The gap of a halide in r²SCAN+rVV10 is typically 25 to 35% too narrow, by our tests."], "caution": "Some of these results are doubtful; see the notes after them.", "structure": {"cell": {"a": 13.382, "b": 7.913, "c": 7.21, "beta": 103.98}, "sites": [["Sr", "2a", 0, 0, 0], ["Ga", "4i", 0.2009, 0, 0.6791], ["Br", "4i", 0.1808, 0, 0.3445], ["Br", "4i", 0.3773, 0, 0.7965], ["Br", "8j", 0.1152, 0.2326, 0.7723]], "relaxed_in": "r²SCAN+rVV10", "starting_structure": "a calculated one from the Open Quantum Materials Database"}, "values": {"has_imaginary_modes": true, "most_imaginary_frequency_cm-1": -37, "most_imaginary_at": "q = (1, 0, 0)", "highest_frequency_cm-1": 311, "optical_frequencies_at_gamma_cm-1": [-22, 13, 22, 32, 42, 48, 58, 60, 64, 67, 74, 78, 83, 87, 92, 102, 102, 112, 125, 134, 143, 148, 207, 207, 253, 257, 261, 262, 289, 294], "highest_longitudinal_frequency_at_gamma_cm-1": 311, "frequencies_at_zone_boundary_cm-1": {"q = (1, 0, 0)": [-37, 19, 24, 33, 35, 37, 41, 48, 48, 52, 64, 65, 66, 73, 73, 80, 88, 93, 101, 108, 112, 125, 130, 140, 159, 205, 207, 251, 254, 257, 264, 291, 311], "q = (1, 0, 1/2)": [-26, 27, 30, 33, 33, 34, 40, 43, 45, 51, 51, 67, 72, 74, 75, 76, 89, 91, 104, 107, 112, 124, 134, 143, 148, 205, 206, 256, 260, 261, 261, 296, 306], "q = (0, 0, 1/2)": [-24, 14, 23, 27, 30, 30, 32, 39, 45, 49, 50, 63, 69, 72, 75, 84, 89, 90, 105, 107, 113, 128, 129, 140, 163, 207, 207, 253, 261, 264, 280, 290, 294], "q = (1/2, 1/2, 0)": [-21, 19, 21, 27, 30, 34, 35, 40, 49, 50, 57, 64, 65, 77, 78, 82, 88, 92, 100, 103, 113, 126, 131, 142, 153, 206, 207, 252, 254, 263, 268, 294, 299], "q = (1/2, 1/2, 1/2)": [-20, 8, 22, 27, 31, 34, 35, 47, 47, 56, 58, 61, 66, 72, 74, 80, 88, 91, 103, 108, 113, 126, 130, 142, 155, 205, 207, 251, 258, 268, 269, 294, 297]}, "dispersion_cm-1": {"(ζ, 0, 0)": {"ζ = 0": [-22, 0, 0, 0, 13, 22, 32, 42, 48, 58, 60, 64, 67, 74, 78, 83, 88, 92, 102, 104, 112, 125, 134, 145, 158, 207, 208, 253, 258, 261, 262, 289, 310], "ζ = 1/2*": [-32, 13, 16, 27, 30, 31, 35, 45, 46, 58, 60, 63, 66, 73, 76, 82, 88, 92, 103, 107, 110, 125, 131, 143, 159, 206, 208, 252, 256, 258, 264, 290, 311], "ζ = 1": [-37, 19, 24, 33, 35, 37, 41, 48, 48, 52, 64, 65, 66, 73, 73, 80, 88, 93, 101, 108, 112, 125, 130, 140, 159, 205, 207, 251, 254, 257, 264, 291, 311]}, "(0, ζ, 0)": {"ζ = 0": [0, 0, 0, 13, 13, 22, 32, 42, 48, 58, 60, 64, 67, 74, 78, 84, 87, 92, 102, 102, 112, 129, 134, 143, 148, 207, 207, 253, 257, 261, 278, 289, 294], "ζ = 1/2*": [-20, 17, 23, 26, 33, 36, 37, 39, 42, 50, 60, 64, 67, 74, 78, 82, 86, 93, 100, 106, 110, 126, 132, 142, 152, 206, 207, 253, 253, 263, 270, 291, 299], "ζ = 1": [-37, 19, 24, 33, 35, 37, 41, 48, 48, 52, 64, 65, 66, 73, 73, 80, 88, 93, 101, 108, 112, 125, 130, 140, 159, 205, 207, 251, 254, 257, 264, 291, 311]}, "(0, 0, ζ)": {"ζ = 0": [-22, 0, 0, 0, 13, 22, 32, 42, 48, 58, 60, 64, 67, 74, 83, 85, 87, 92, 102, 103, 112, 125, 134, 146, 159, 207, 208, 253, 261, 262, 281, 289, 294], "ζ = 1/4*": [-23, 13, 13, 23, 23, 28, 32, 42, 44, 52, 55, 64, 69, 75, 80, 83, 88, 89, 97, 110, 118, 127, 127, 144, 161, 206, 209, 253, 261, 263, 281, 290, 294], "ζ = 1/2": [-24, 14, 23, 27, 30, 30, 32, 39, 45, 49, 50, 63, 69, 72, 75, 84, 89, 90, 105, 107, 113, 128, 129, 140, 163, 207, 207, 253, 261, 264, 280, 290, 294]}}, "density_of_states": {"bin_width_cm-1": 20, "percent_of_modes": [3, 15, 12, 13, 11, 7, 6, 6, 0, 0, 6, 0, 6, 6, 5, 2], "percent_imaginary": 3.2}, "mean_frequency_cm-1": null, "zero_point_energy_meV_per_atom": null, "vibrational_entropy_J_per_K_mol_atoms": null, "isochoric_heat_capacity_J_per_K_mol_atoms": null}, "ground_state": {"method": "r²SCAN+rVV10", "program": "our DFT code", "energy_above_hull_meV_per_atom": 35, "magnetic_order": "none"}, "notes_on_the_results": {"notes": ["There are imaginary modes at 6 of the 6 wavevectors that were calculated. The lowest calculated mode is 37i cm⁻¹ at the zone-boundary point q = (1, 0, 0). It has 66% of its kinetic energy on Br and 34% on Sr. Sr moves furthest. So the crystal would distort at 0 K, unless zero-point motion prevents it. Heat can make such a structure stable, which harmonic phonons can't show.", "The sums over the modes don't count as values, since they need every mode to be real. With every imaginary mode, which is 3.2% of all, taken as a real one of the same size, the sums over the zone give a mean frequency of 117 cm⁻¹, a zero-point energy of 21.7 meV per atom, and at 298 K an entropy of 47.6 and a heat capacity of 24.0 J/(K·mol of atoms). The lowest gap in the spectrum runs from 163 to 205 cm⁻¹.", "The remaining notes are on the crystal's structure and ground state.", "The crystal's relaxation moved far from the starting structure.", "The crystal lies 35 meV per atom above another structure of this formula, one built by analogy with a form of SrAl₂Cl₈, in space group P2/c."]}, "run_times": {"this_property": ["Our DFT code, r²SCAN+rVV10 single point, 23 runs (11 atoms, 48 k-points): 22 to 33 s each on 4 vCPUs (Intel Xeon), summing to 11 min.", "Our DFT code, r²SCAN+rVV10 single point, 69 runs (22 atoms, 24 k-points): 8 to 28 s each on 16 vCPUs, summing to 21 min.", "Our DFT code, r²SCAN DFPT permittivity and Born charges with their ground state (11 atoms, 30 k-points, further k-points of its own for the field's response): 19 s on 16 vCPUs (Intel Xeon).", "phonopy, phonon spectrum and thermal properties from given force constants (11 atoms): 6 s on 4 vCPUs (Intel Xeon).", "phonopy, phonon density of states from given force constants (11 atoms): 2 s on 4 vCPUs (Intel Xeon).", "phonopy, phonon dispersion from given force constants (11 atoms): 2 s on 4 vCPUs (Intel Xeon).", "Together these used 6.4 vCPU-hours."]}}